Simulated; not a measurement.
{"formula": "CeO", "space_group": "Fm-3m", "property": "magnetic moments under pressure", "method": {"name": "r²SCAN+U (U = 1 eV on Ce), from cells of slightly less and more volume with the shape and atoms relaxed, at 0 K", "program": "dft", "known_error": "In our tests of r²SCAN on three strongly magnetic metals, the net moment's fall with pressure was within 12% of the measured one in two of them, but three times too small in YFe₂, and in 29 crystals whose d ln m/d ln V was 1 or more, another meta-GGA found no magnetic order in half, and typically differed by a factor of two in the rest."}, "notes": ["The remaining notes are on the crystal's structure and ground state.", "r²SCAN+U can choose the wrong magnetic order, or give one to a crystal that really has none."], "caution": "The crystal's structure or ground state is in some doubt; see the notes after the results.", "structure": {"cell": {"a": 5.064}, "sites": [["Ce", "4a", 0, 0, 0], ["O", "4b", 0.5, 0.5, 0.5]], "relaxed_in": "r²SCAN+U (U = 1 eV on Ce)", "starting_structure": "a calculated one from the Materials Project"}, "values": {"log_moment_slope_with_log_volume": 0.6, "hydrostatic_bulk_modulus_GPa": 132}, "ground_state": {"method": "r²SCAN+U", "program": "dft", "energy_above_hull_meV_per_atom": 0, "magnetic_order": "antiferromagnetic"}, "notes_on_the_results": {"notes": ["With 2% less and more volume (steps of 0.02 in ln V), and the shape and atoms relaxed, in the same magnetic order, the pressure changes by +2.74 and −2.52 GPa, which is a bulk modulus of 132 GPa.", "The integral of the spin density's size, which is 0.55 μB per atom, changes by −1.24% when squeezed and by +1.15% when stretched, so d ln m/d ln V is 0.60.", "The remaining notes are on the crystal's structure and ground state.", "The lowest calculated mixture of competing phases rests on the fitted energy of Ce, with which that metal's compounds are usually off by 0.1 eV for each of its atoms, and seldom by over 0.3. Alloys and other metal-rich compounds of Ce are left out in r²SCAN+U, and one of them might lower the mixture.", "The crystal comes out as a metal with its U, which suits insulators: a U favours moments, and an order of charges or orbitals that would open a gap can be missed."]}, "run_times": {"this_property": ["r²SCAN+U relaxation in a fixed cell, 5 runs (8 atoms, 800 k-points, spin-polarised, 1 step): 20 to 34 s each on 16 vCPUs (AMD EPYC), summing to 2.2 min."]}}